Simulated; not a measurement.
{"formula": "V2Se", "space_group": "P4/nmm", "property": "band gap", "method": {"name": "HSE06, without phonons or spin–orbit coupling", "program": "dft", "known_error": "In our tests HSE06 left no gap in two magnets that are measured to have one of about 1 eV or more."}, "notes": ["The calculation keeps the crystal's symmetry, so it could miss a gap that needs orbitals or charges to order, or atoms to pair.", "The remaining notes are on the crystal's structure and ground state.", "r²SCAN+rVV10 can give a metal moments that are too large, or that the real one lacks, and can choose the wrong order."], "caution": "The crystal's structure or ground state is in some doubt; see the notes after the results.", "structure": {"origin_choice": 2, "cell": {"a": 3.141, "c": 9.664}, "sites": [["V", "2c", 0.25, 0.25, 0.0715], ["V", "2c", 0.25, 0.25, 0.777], ["Se", "2c", 0.25, 0.25, 0.3446]], "relaxed_in": "r²SCAN+rVV10", "starting_structure": "a calculated one, made by putting other elements into a structure from the Materials Project or the Crystallography Open Database and relaxing it with the learned potential PET-OMat"}, "values": {"band_gap_eV": 0.0, "sizes_of_the_largest_moments_within_atomic_spheres_μB": {"V": 1.41, "Se": 0.13}}, "ground_state": {"method": "r²SCAN+rVV10", "program": "dft", "energy_above_hull_meV_per_atom": 172, "band_gap_eV": 0.0, "magnetic_order": "antiferromagnetic", "kind_of_order_is_decided_in_this_method": false}, "notes_on_the_results": {"notes": ["The remaining notes are on the crystal's structure and ground state.", "Another structure of this formula, one built by analogy in space group C2/m, lies 65 meV per atom below the crystal.", "The magnetic order is undecided, since the lowest states are too close to rank with confidence."]}, "run_times": {"this_property": ["HSE06 single point with band energies (12 atoms, 98 k-points, bands at 11 k-points, spin-polarised): 14 min on 16 vCPUs (AMD EPYC).", "PBEsol+U single point, 7 runs (12 atoms, 25 k-points, spin-polarised): 5 to 25 s each on 4 vCPUs (AMD EPYC), summing to 69 s.", "PBEsol+U search for the lowest filling of the orbitals (12 atoms, 25 k-points, spin-polarised, light settings): 35 s on 4 vCPUs (AMD EPYC).", "HSE06 single point (12 atoms, 98 k-points, spin-polarised): 11 min on 16 vCPUs (AMD EPYC).", "Together these used 6.9 vCPU-hours."]}}